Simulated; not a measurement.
{"formula": "MnPt4Cu3", "space_group": "I4/mmm", "property": "a calculation that gave no result", "of": {"calculation": "the Boltzmann equation for a magnet"}, "method": {"name": "An attempt at harmonic phonons and their coupling to each spin's electrons by linear response in PBEsol, without spin–orbit coupling, and then at the Boltzmann equation", "program": "dft"}, "notes": ["The remaining notes are on the crystal's structure and ground state.", "r²SCAN can give a metal moments that are too large, or that the real one lacks, and can choose the wrong order."], "structure": {"cell": {"a": 3.916, "c": 14.359}, "sites": [["Mn", "2a", 0, 0, 0], ["Pt", "8g", 0, 0.5, 0.1262], ["Cu", "2b", 0, 0, 0.5], ["Cu", "4e", 0, 0, 0.2506]], "relaxed_in": "r²SCAN", "starting_structure": "a calculated one from the Alexandria database"}, "ground_state": {"method": "r²SCAN", "program": "dft", "energy_above_hull_meV_per_atom": 7, "magnetic_order": "antiferromagnetic"}, "notes_on_the_results": {"notes": ["It was stopped before it finished."]}, "run_times": {"this_calculation": ["PBEsol single point (16 atoms, 60 k-points, spin-polarised): 33 s on 4 vCPUs (Intel Xeon).", "PBEsol single point (16 atoms, 480 k-points, spin-polarised): 66 s on 16 vCPUs (Intel Xeon).", "PBEsol relaxation (16 atoms, 200 k-points, spin-polarised, 5 steps): 45 s on 16 vCPUs (Intel Xeon).", "PBEsol DFPT electron–phonon coupling with its ground state and Boltzmann resistivity, unfinished (16 atoms, 243 k-points, 9-point q-mesh, spin-polarised): 20 h on 60 vCPUs (Intel Xeon).", "Together these used 1201 vCPU-hours."]}}